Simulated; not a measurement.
{"formula": "ScHBr2", "space_group": "R3m", "property": "spin–orbit splittings at the band edges", "method": {"name": "r²SCAN with spin–orbit coupling", "program": "dft", "known_error": "In our tests on 11 semiconductors with no atom heavier than tellurium, r²SCAN's split-off energies were typically 5% under the measured ones (in Carrier and Wei, arXiv:cond-mat/0403409), while its gaps are usually too narrow, and its spin splittings have had only one test against measurement (Sakano et al., arXiv:1205.3005)."}, "notes": ["The bands, and so the gap, were made self-consistent with spin–orbit coupling, with no atom moved.", "Coordinates of k are in the reciprocal axes of the conventional cell.", "The remaining notes are on the crystal's structure and ground state.", "The gap of a halide in r²SCAN+rVV10 is typically 25 to 35% too narrow, by our tests."], "values": {"r²SCAN_gap_without_the_coupling_eV": 2.86, "r²SCAN_gap_with_the_coupling_eV": 2.83, "valence_top_at": "zone-boundary point k = (0, 0, 1.5)", "conduction_bottom_at": "near k = (0.12, 0.11, 0.03)", "valence_spin_splitting_meV": 0, "valence_spin_splitting_coefficient_α_eV_Å": "under 0.05", "conduction_spin_splitting_meV": 13}, "structure": {"cell": {"a": 3.586, "c": 20.755}, "sites": [["Sc", "3a", 0, 0, 0], ["H", "3a", 0, 0, 0.3333], ["Br", "3a", 0, 0, 0.5781], ["Br", "3a", 0, 0, 0.7551]], "relaxed_in": "r²SCAN+rVV10", "starting_structure": "a calculated one from the Alexandria database"}, "ground_state": {"method": "r²SCAN+rVV10", "program": "dft", "energy_above_hull_meV_per_atom": 0, "magnetic_order": "none"}, "notes_on_the_results": {"notes": ["Without the coupling, neither edge is a threefold level that lies clear of the other bands, so no split-off energy is given.", "Spins at the valence edge: the band's two branches lie within 1 meV of each other. Near the zone-boundary point k = (0, 0, 1.5) they have no splitting that is linear in k, or one with a coefficient under 0.05 eV Å.", "Spins at the conduction edge: the band's two branches lie 13 meV apart, with their spins along [1 1 3]. The edge is a valley away from the k-points at which time reversal makes them meet, so it has no linear coefficient."]}, "run_times": {"this_property": ["r²SCAN single point, 2 runs (4 atoms): 14 s (196 k-points) and 18 s (578 k-points) on 4 vCPUs (Intel Xeon).", "r²SCAN single point with band energies, 2 runs (4 atoms, 196 k-points): 11 s (bands at 95 k-points) and 14 s (bands at 14 k-points) on 4 vCPUs (Intel Xeon).", "r²SCAN+SOC single point with band energies (4 atoms, 196 k-points, with a search for the band edges over many further k-points): 15 s on 16 vCPUs (Intel Xeon).", "Together these used 7.8 vCPU-minutes."]}}